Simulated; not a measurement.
{"formula": "Sr3Fe2WO9", "space_group": "C2/m", "property": "dielectric response", "method": {"name": "r²SCAN+U (U = 2.5 eV on Fe and 3 eV on W) finite displacements for the vibrations and the Born charges, by forces and Berry phases, and HSE06 perturbation theory for the electronic permittivity, at 0 K, in its magnetic order", "program": "dft", "known_error": "In our tests of this method on magnetic insulators in which HSE06 gave a value, most of them with a U, the electronic permittivity was typically 5% from the measured one (12 crystals, whose mean errors reached 10%), and the static one typically 7% (15, many measured at room temperature, whose mean errors reached 21%)."}, "notes": ["Perturbation theory here doesn't take r²SCAN with spin, so the electronic permittivity is HSE06's, on the same structure.", "The indices and the reflectance, at normal incidence, hold well below the gap and above the vibrations, and the polarisability is by Clausius and Mossotti's relation. A single permittivity is a mean over directions, and the single index and the reflectance follow from the mean electronic permittivity. The principal indices are listed lowest first, and the birefringence is their spread.", "Tensors have x along a and y in the plane of a and b, and a Born tensor is that of the atom at its site's listed position, with a row for each direction of the field. An element's sites are numbered in the structure's order.", "The listed frequencies are harmonic, at Γ and transverse, with each degenerate set given once. Stability away from Γ wasn't calculated.", "The values leave out spin–orbit coupling.", "The remaining notes are on the crystal's structure and ground state.", "In our tests on oxides, the gap in r²SCAN with a U missed measured ones by 0.5 eV on average, and was about as often too wide as too narrow.", "r²SCAN+U can choose the wrong magnetic order, or give one to a crystal that really has none."], "caution": "Some of these results are doubtful; see the notes after them.", "values": {"static_permittivity": 37.9, "electronic_permittivity": 4.83, "ionic_permittivity": 33.1, "refractive_index": 2.2, "principal_refractive_indices": [2.185, 2.199, 2.205], "birefringence": 0.02, "reflectance_below_the_gap": 0.14, "electronic_polarisability_Å3_per_formula_unit": 24.7, "static_permittivity_tensor": [[37.3, 0, -1.3], [0, 36.2, 0], [-1.3, 0, 40.2]], "electronic_permittivity_tensor": [[4.81, 0, -0.04], [0, 4.84, 0], [-0.04, 0, 4.83]], "born_charges_e": [{"site": "Sr1", "mean": 2.52, "tensor": [[2.6, 0, 0.06], [0, 2.62, 0], [0.1, 0, 2.35]]}, {"site": "Sr2", "mean": 2.55, "tensor": [[2.46, -0.07, -0.07], [-0.13, 2.61, -0.06], [0, -0.1, 2.59]]}, {"site": "Fe1", "mean": 4.34, "tensor": [[4.25, 0, -0.18], [0, 4.48, 0], [0.05, 0, 4.29]]}, {"site": "Fe2", "mean": 4.63, "tensor": [[4.59, 0, 0.4], [0, 4.7, 0], [-0.38, 0, 4.6]]}, {"site": "Fe3", "mean": 4.5, "tensor": [[4.39, 0, 0.17], [0, 4.61, 0], [-0.34, 0, 4.52]]}, {"site": "W", "mean": 8.14, "tensor": [[8.18, 0, -0.3], [0, 8.07, 0], [0.24, 0, 8.18]]}, {"site": "O1", "mean": -2.75, "tensor": [[-2.16, 0, -0.07], [0, -4.0, 0], [0, 0, -2.09]]}, {"site": "O2", "mean": -2.61, "tensor": [[-3.28, 0, 0.65], [0, -2.13, 0], [0.81, 0, -2.41]]}, {"site": "O3", "mean": -2.59, "tensor": [[-2.23, 0, -0.5], [0, -2.15, 0], [-0.62, 0, -3.38]]}, {"site": "O4", "mean": -2.86, "tensor": [[-2.66, 0, -1.48], [0, -1.82, 0], [-1.45, 0, -4.1]]}, {"site": "O5", "mean": -2.84, "tensor": [[-4.16, 0, 1.44], [0, -1.79, 0], [1.39, 0, -2.58]]}, {"site": "O6", "mean": -2.8, "tensor": [[-4.01, 0, 1.45], [0, -1.73, 0], [1.44, 0, -2.66]]}, {"site": "O7", "mean": -2.77, "tensor": [[-2.62, 0, -1.4], [0, -1.68, 0], [-1.44, 0, -4.02]]}, {"site": "O8", "mean": -2.77, "tensor": [[-1.7, -0.07, 0.01], [-0.02, -4.89, 0.02], [0.02, -0.04, -1.72]]}], "infrared_active_frequencies_cm-1": [94, 98, 100, 104, 113, 119, 128, 130, 144, 168, 175, 183, 189, 194, 201, 210, 216, 224, 227, 247, 251, 256, 268, 272, 281, 305, 308, 313, 314, 338, 351, 357, 380, 408, 461, 463, 535, 543, 589, 595, 603, 609, 624, 769, 843], "permittivity_that_each_adds": [0.99, 0.01, 0.0, 0.63, 0.7, 0.06, 3.74, 3.23, 0.51, 3.75, 0.48, 0.48, 0.1, 3.37, 0.37, 1.04, 3.93, 1.7, 1.19, 1.1, 1.12, 0.35, 0.01, 0.9, 1.13, 0.01, 0.19, 0.2, 0.04, 0.05, 0.06, 0.01, 0.0, 0.01, 0.01, 0.02, 0.07, 0.04, 0.26, 0.35, 0.4, 0.42, 0.0, 0.01, 0.0], "other_optical_frequencies_cm-1": [14, 26, 83, 91, 101, 101, 106, 116, 129, 138, 138, 142, 149, 155, 171, 198, 201, 211, 219, 224, 266, 270, 303, 316, 323, 353, 355, 360, 436, 437, 442, 452, 458, 494, 510, 561, 588, 598, 608, 704, 753, 861], "highest_polar_longitudinal_frequency_cm-1": 843}, "structure": {"cell": {"a": 17.591, "b": 7.945, "c": 5.555, "beta": 108.25}, "sites": [["Sr", "4g", 0, 0.233, 0], ["Sr", "8j", 0.159, 0.2408, 0.657], ["Fe", "2c", 0, 0, 0.5], ["Fe", "2d", 0, 0.5, 0.5], ["Fe", "4i", 0.1641, 0, 0.164], ["W", "4i", 0.3326, 0, 0.8348], ["O", "4h", 0, 0.2555, 0.5], ["O", "4i", 0.0778, 0, 0.3056], ["O", "4i", 0.0936, 0, 0.8237], ["O", "4i", 0.2419, 0, 0.5362], ["O", "4i", 0.2661, 0, 0.0486], ["O", "4i", 0.4014, 0, 0.6253], ["O", "4i", 0.4257, 0, 0.1282], ["O", "8j", 0.1694, 0.2585, 0.169]], "relaxed_in": "r²SCAN+U (U = 2.5 eV on Fe and 3 eV on W)", "starting_structure": "a guess, made by putting other elements into another crystal's structure, and relaxing or resizing it with learned potentials"}, "ground_state": {"method": "r²SCAN+U", "program": "dft", "energy_above_hull_meV_per_atom": 0, "magnetic_order": "antiferromagnetic"}, "notes_on_the_results": {"notes": ["Of the 33.1 that the ions add to the mean permittivity, 3.93 comes from the vibration at 216 cm⁻¹ (kinetic energy 49% Fe and 47% O), 3.75 from that at 168 cm⁻¹ (55% Fe, 31% O and 12% Sr) and 3.74 from that at 128 cm⁻¹ (60% Sr, 23% O and 16% W). The lowest vibration that adds 0.1 or more is at 94 cm⁻¹ (70% Sr and 12% O), and adds 0.99. The polar vibrations' mean frequency, weighted by what each adds and taken over inverse squares, is 167 cm⁻¹.", "The lowest optical vibration's kinetic energy is 96% O, and the highest one's 100% O.", "The lowest frequency is too near zero to tell whether the crystal would distort, since for such a vibration a real one under 20 cm⁻¹ can't be told from an imaginary one.", "The structure's symmetry forbids piezoelectricity.", "For comparison, the crystal was relaxed again and calculated wholly in PBEsol, with a U of 3.5 eV on Fe and 6.2 eV on W. Its volume there is 1.1% smaller. Its gap on the k-mesh is then 1.51 eV. That gives a mean electronic permittivity of 5.93 and a static one of 43.1, with the lowest vibration at 19i cm⁻¹. That relaxation, and any run in PBEsol with phonons or Berry phases, count in this record's times, but not in its values."]}, "run_times": {"this_property": ["r²SCAN+U finite-difference Γ-point phonons with their ground state (60 atoms, 24 k-points, spin-polarised): 45 min on 16 vCPUs (Intel Xeon).", "r²SCAN+U single point with Berry-phase polarisation, 55 runs (60 atoms, 48 k-points, spin-polarised): 73 s to 5.6 min each on 16 vCPUs, summing to 2.8 h.", "HSE06 single point (60 atoms, 8 k-points, spin-polarised): 94 s on 16 vCPUs (Intel Xeon).", "HSE06 DFPT permittivity and Born charges with their ground state (60 atoms, 8 k-points, further k-points of its own for the field's response, spin-polarised): 38 min on 32 vCPUs (Intel Xeon).", "PBEsol+U single point, 2 runs (60 atoms, spin-polarised): 14 s (12 k-points) and 46 s (60 k-points) on 16 vCPUs (Intel Xeon).", "PBEsol+U relaxation (60 atoms, 12 k-points, spin-polarised, 7 steps): 28 s on 16 vCPUs (Intel Xeon).", "PBEsol+U single point with band energies, 2 runs (60 atoms, 60 k-points, spin-polarised): 2.0 min (bands at 57 k-points) and 3.1 min (bands at 55 k-points) on 16 vCPUs (Intel Xeon).", "PBEsol+U DFPT Γ-point phonons, permittivity and Born charges with their ground state (60 atoms, 32 k-points, further k-points of its own for the field's response, spin-polarised): 83 min on 16 vCPUs (Intel Xeon).", "Together these used 101 vCPU-hours."]}}